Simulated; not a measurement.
{"formula": "Ba2CaF6", "space_group": "Immm", "property": "relaxed structure and formation energy", "method": {"name": "r²SCAN", "program": "dft", "known_error": "On oxides and halides in our tests, it missed measured formation enthalpies by 0.07 eV per atom and volumes by 1% on average. Its competing phases and elements may have used any of our builds. Put on one zero, their energies agreed within 0.13 meV per atom in nine of ten, but about one magnetic run in fifty ended in another state."}, "notes": ["A learned potential took the relaxation's first steps, and DFT finished it. No distortion of lower symmetry was looked for, except any that an order of spins or orbitals brings, so the crystal may be unstable against one.", "The hull is built from a list of measured and predicted phases of these elements, in the same method. Most of those were relaxed by a learned potential and then loosely by DFT, which in a few left the potential's cell as it was.", "A label such as F1 counts that element's sites, in the structure's order.", "The formation energy is relative to bcc Ba, fcc Ca and F₂ molecules.", "Our list of phases has no other structure of this formula, so none was compared.", "The gap of a halide in r²SCAN is typically 25 to 35% too narrow, by our tests."], "values": {"formation_energy_eV_per_atom": -4.161, "energy_above_hull_meV_per_atom": 43, "cohesive_energy_eV_per_atom": 5.43, "band_gap_eV": 7.29, "gap_is_direct": false, "least_direct_gap_eV": 7.35, "density_g_per_cm3": 4.51, "volume_Å3_per_atom": 17.55, "magnetic_order": "none", "dimensions_of_bonding": 3, "is_polar": false, "nearest_neighbours_Å": {"Ca–F": 2.38, "Ba–F": 2.63}, "neighbours": {"Ba": "8 F (2 at 2.63, 4 at 2.64 and 2 at 2.69 Å) [BaF₈ cube]", "Ca": "8 F (4 at 2.38 and 4 at 2.49 Å) [CaF₈ cube]", "F1": "2 Ca at 2.49 Å and 2 Ba at 2.63 Å", "F2": "1 Ca at 2.38 Å and 3 Ba (2 at 2.64 and 1 at 2.69 Å)"}, "lowest_mixture_of_other_formulas": [{"formula": "BaF2", "space_group": "Fm-3m", "share_of_atoms": 0.667, "formation_energy_eV_per_atom": -4.183, "structure_is_from": "the Materials Project"}, {"formula": "CaF2", "space_group": "Fm-3m", "share_of_atoms": 0.333, "formation_energy_eV_per_atom": -4.245, "structure_is_from": "the Materials Project"}], "energy_above_that_mixture_meV_per_atom": 43}, "structure": {"cell": {"a": 4.219, "b": 5.993, "c": 12.493}, "sites": [["Ba", "4i", 0, 0, 0.3368], ["Ca", "2a", 0, 0, 0], ["F", "4h", 0, 0.278, 0.5], ["F", "8l", 0, 0.2347, 0.1536]], "relaxed_in": "r²SCAN", "before_relaxation": {"source": "a calculated one from the Alexandria database", "space_group": "Immm", "cell": {"a": 4.3, "b": 6.043, "c": 12.651}, "sites": [["Ba", "4i", 0, 0, 0.3359], ["Ca", "2a", 0, 0, 0], ["F", "4h", 0, 0.2797, 0.5], ["F", "8l", 0, 0.236, 0.1537]]}}, "notes_on_the_results": {"notes": ["Through its 8 F, Ba shares edges with 7 Ba and 5 Ca. Through its 8 F, Ca shares edges with 10 Ba and 2 Ca.", "The relaxed crystal is itself among the listed phases, one from Alexandria.", "No moments survive from a start with parallel spins.", "The band gap is indirect, from a point near k = (0.4, 0, 1) to Γ. The least direct gap lies at Γ. Here k is in the reciprocal axes of the conventional cell."]}, "run_times": {"relaxation_and_ground_state": ["The learned potential PET-MAD, first guess at the structure, which DFT may not use (9 atoms): 10 s on 4 vCPUs (Intel Xeon).", "r²SCAN single point, 2 runs (9 atoms): 8 s (64 k-points, spin-polarised) and 10 s (243 k-points) on 4 vCPUs (AMD EPYC).", "r²SCAN relaxation (9 atoms, 64 k-points, 4 steps): 10 s on 4 vCPUs (AMD EPYC).", "r²SCAN single point with band energies, 2 runs (9 atoms, 64 k-points): 7 s (bands at 11 k-points) and 12 s (bands at 79 k-points) on 4 vCPUs (AMD EPYC).", "Together these used 3.8 vCPU-minutes."]}}